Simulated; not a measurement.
{"step": "CO* → C* + O*", "face": "Mo(321)", "about": "Part of a network of reactions for the thermal atomic layer deposition of Mo on itself. The slab was cut from the crystal at rev-vdW-DF2's lattice (a = 3.149 Å), and is 8.2 Å thick, with its lowest 45% of atoms held. It has narrow (110) terraces, between close-packed steps. In rev-vdW-DF2's tests of this slab with Cl, CO and an adatom, a finer k-mesh than the energies' moved an energy of adsorption by up to 0.02 eV (0.9%), a wider cell (where the site was the same) by 0.010 eV (0.5%), and more held layers by 0.007 eV (0.4%), where the percentages are of those energies' mean size.", "method": "Plane-wave PAW DFT in our DFT code. rev-vdW-DF2 made the structures and vibrations, from starts that learned potentials proposed, and r²SCAN+rVV10, optB88-vdW and RPBE are single points on those structures. optB88-vdW is close kin to rev-vdW-DF2, so their agreement shows little, and RPBE has no dispersion, so it binds large fragments too weakly. A star marks what is adsorbed. Each fragment is alone in its cell on a clean face, where a film that grows is crowded and rough. Energies are electronic, with no zero-point energy unless they say so. The slab is Mo66, with its lowest 30 atoms held, in a cell of 1.11 nm² by 22.5 Å, with a dipole correction. Its k-mesh is 2×2 shifted for structures and 3×3 for energies, which are extrapolated from a Gaussian smearing of 0.2 eV. Each energy had a search for lower electronic states. rev-vdW-DF2's also tested for a magnet, and the other methods have spin only where it found one. Wavenumbers are with the slab held still, so by the reduced mass the stretch of a bond to one of its atoms is too low, by up to about half where that atom is much the lighter. Reactants and products are each at their lowest found, and apart, from runs that aren't among those timed here. Free molecules and solids were relaxed in rev-vdW-DF2 too, in cells and meshes of their own, and each method has one cutoff for them and the slab. Atoms count as bonded within 1.22 times the sum of their covalent radii plus 0.1 Å, and hollows of different stacking aren't told apart.", "search": "The learned potential PET-MAD began 18 scans and 40 guesses with the bonds half made, and refined the lowest, which it also tried at 24 other places. Another learned potential climbed from 32 copies of the lowest tops. DFT tried 3 of the lowest paths, and a lower one may exist. Moves between sites and conformers are taken to be faster than the step. One calculator jumped between all these structures, which is the likely cause of any warning on its trajectory's energy.", "known_errors": ["Against 15 barriers of small molecules on Ru, Rh, Ir and NiAl, derived from measurements (three are those of functionals that match molecular beams, one of them RPBE), the mean absolute error was 0.41 eV (46% of the mean size) in rev-vdW-DF2, 0.50 (55%) in r²SCAN+rVV10, 0.35 (39%) in optB88-vdW and 0.16 (18%) in RPBE. On average rev-vdW-DF2 put the 7 from the gas 0.56 eV (77%) too low, the 5 splittings on the surface 0.29 eV (31%) too low and the 3 recombinations 0.28 eV (22%) too high. In rev-vdW-DF2, 29 differences between them of over 0.2 eV (0.87 on average) were 58% off, and 86% had the right sign. So rev-vdW-DF2 missed our pass mark (0.2 eV and 25%, with differences under 50% off and 85% right in sign). RPBE met it. Trends between faces are barely tested. No measured case had a halogen, a precursor or a large ligand, or was on Mo or a silicide.", "A random 162 steps were searched again on PET-MAD alone, about three times as hard and from another seed. In rev-vdW-DF2 its top was over 0.1 eV lower (about 14% of a typical barrier) in 24, and that much higher in 11. Only 10 of the lower ones were converged saddles that lead to the products, and those were at most 0.5 eV lower.", "As a test of the program alone, VASP made r²SCAN+rVV10 single points on the same structures for 1099 steps of smaller fragments without spin. Its barriers differed from our DFT code's by a mean 0.004 eV (0.6% of their mean size), and by at most 0.03."], "outcome": "The top is a saddle that was converged on DFT's forces, with a negative curvature along its mode. DFT relaxations from its two sides gave the structures before and after it. Those could stop at 0.05 eV/Å, so either may be a shelf and no true minimum.", "top_above_the_reactants_eV": {"rev-vdW-DF2": 0.55, "r²SCAN+rVV10": 0.56, "optB88-vdW": 0.54, "RPBE": 0.62, "range": "0.08 eV, 14% of their mean size (0.02 eV without RPBE)"}, "top_above_the_free_molecule_eV": {"rev-vdW-DF2": -1.68, "r²SCAN+rVV10": -1.86, "optB88-vdW": -1.58, "RPBE": -0.97, "range": "0.89 eV, 58% of their mean size (0.28 eV without RPBE)", "signs": "agree"}, "reaction_energy_eV": {"rev-vdW-DF2": -1.35, "r²SCAN+rVV10": -1.5, "optB88-vdW": -1.36, "RPBE": -1.21, "range": "0.29 eV, 21% of their mean size (0.15 eV without RPBE)", "signs": "agree"}, "rates": {"about": "By transition-state theory, at kT/h over the highest in free energy of the top and the two sides, with no tunnelling, diffusion or count of equivalent paths. Where two fragments meet, a constant is per site, and is to be multiplied by both coverages. The adsorbate's atoms vibrate harmonically on a rigid slab, with imaginary modes and those under 50 cm⁻¹ raised to that, which understates the entropy of what is loosely bound.", "°C": [200, 300, 400], "forward": {"rev-vdW-DF2_zero_point_change_to_the_top_eV": -0.04, "rev-vdW-DF2_prefactor_over_the_top_at_300_°C_per_s": "2.6e+12", "log10_rate_constant_per_s": {"rev-vdW-DF2": [7.0, 7.9, 8.6], "r²SCAN+rVV10": [6.8, 7.8, 8.5], "optB88-vdW": [7.1, 8.0, 8.7], "RPBE": [6.2, 7.3, 8.1], "range": [0.9, 0.7, 0.6], "range_without_RPBE": [0.3, 0.2, 0.2]}}, "backward": {"rev-vdW-DF2_zero_point_change_to_the_top_eV": -0.04, "rev-vdW-DF2_prefactor_over_the_top_at_300_°C_per_s": "1.1e+13", "log10_rate_constant_per_s": {"rev-vdW-DF2": [-6.9, -3.4, -0.9], "r²SCAN+rVV10": [-8.6, -4.8, -2.1], "optB88-vdW": [-6.9, -3.4, -0.9], "RPBE": [-6.2, -2.8, -0.4], "range": [2.4, 2.0, 1.7], "range_without_RPBE": [1.7, 1.4, 1.2]}}, "from_the_gas": {"about": "Of an ideal gas that is trapped at every collision, and then either leaves or takes this step, on 15 sites a nm².", "collisions_per_site_and_s_at_10_Pa": [15000.0, 14000.0, 13000.0], "log10_chance_per_collision": {"rev-vdW-DF2": [0.0, 0.0, 0.0], "r²SCAN+rVV10": [0.0, 0.0, 0.0], "optB88-vdW": [0.0, 0.0, 0.0], "RPBE": [0.0, 0.0, 0.0], "range": [0.0, 0.0, 0.0], "range_without_RPBE": [0.0, 0.0, 0.0]}}}, "in_rev-vdW-DF2": {"apart": {"CO*": "C to 4 Mo; O to 1 Mo", "C*": "C to 4 Mo", "O*": "O to 3 Mo"}, "along_the_path": {"before": {"eV_against_the_top_on_the_structures_mesh": -0.54, "parting_C1–O2_Å": 1.3, "bonded": "C to 4 Mo; O to 1 Mo"}, "top": {"eV_against_the_top_on_the_structures_mesh": 0.0, "parting_C1–O2_Å": 1.81, "bonded": "C to 4 Mo; O to 2 Mo"}, "after": {"eV_against_the_top_on_the_structures_mesh": -1.72, "parting_C1–O2_Å": 2.96, "bonded": "C to 4 Mo; O to 2 Mo"}}, "at_the_top": {"bonds_to_the_slab_Å": {"C1–Mo(s)": [2.05, 2.14, 2.25, 2.4], "O2–Mo(s)": [2.01, 2.1]}, "bader_charge_e": -1.7, "bader_charges_e": {"C1": -0.8, "O2": -0.91}, "work_function_eV": {"clean": 4.45, "with_it": 4.65}, "d_band_centre_of_the_bonded_atoms_when_clean_eV": -0.19, "largest_move_of_a_slab_atom_Å": 0.17, "wavenumbers_cm-1": "519i 265 283 318 496 530", "structure_Å": "C1 0.00 0.00 0.03; O2 -1.29 -0.54 1.19; Mo(s) 0.92 -1.45 -1.41; Mo(s) -1.14 0.49 -1.60; Mo(s) 1.77 0.99 -0.64; Mo(s) -1.02 -2.17 0.05; Mo(s) -3.06 -0.27 0.09"}}, "notes": ["No barrier was sought between the gas and its adsorbed state."], "run_times": ["a search for a fragment's poses with the learned potential PET-MAD (68 atoms): 102 s on 16 vCPUs (AMD EPYC).", "a search for a step's saddles with the learned potential PET-MAD (68 atoms): 196 s on 16 vCPUs (Intel Xeon).", "rev-vdW-DF2 search for a saddle and its ends in our DFT code, with the learned potential PET-MAD choosing the steps (68 atoms): 658 s on 16 vCPUs (AMD EPYC).", "rev-vdW-DF2 relaxation of a slab in our DFT code (66 atoms): 29 s on 16 vCPUs (AMD EPYC).", "rev-vdW-DF2 single point on a slab in our DFT code, with a search for lower electronic states, 3 runs (66 to 68 atoms): 15 to 261 s each on 16 vCPUs (AMD EPYC).", "r²SCAN+rVV10 single point on a slab in our DFT code, with a search for lower electronic states, 2 runs (66 to 68 atoms): 109 to 130 s each on 16 vCPUs (AMD EPYC).", "optB88-vdW single point on a slab in our DFT code, with a search for lower electronic states, 2 runs (66 to 68 atoms): 31 to 46 s each on 16 vCPUs (AMD EPYC).", "RPBE single point on a slab in our DFT code, with a search for lower electronic states, 2 runs (66 to 68 atoms): 29 to 35 s each on 16 vCPUs (AMD EPYC).", "searches for saddles and their ends with a learned potential, and not DFT (68 atoms): 12 s on one shared H100.", "rev-vdW-DF2 force constants of an adsorbate by finite differences in our DFT code (68 atoms): 144 s on 16 vCPUs (AMD EPYC)."]}